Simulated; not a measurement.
{"material": "amorphous SiO₂/largely crystalline HfO₂ with an oxide layer of 75% Tb and 25% P", "family": "dipole layers between amorphous silica and largely crystalline hafnia", "design": {"dopant": "Tb", "codopant": "P", "share": 25}, "added_cations_1e14_per_cm2": {"P": 1.81, "Tb": 5.44}, "method": "Learned potentials made this structure. NEP89 quenched the two films, and PET-MAD relaxed them, and then, with every mass set to 25 u, melted the middle of the stack at 5000 K, held it at 3200 K for 4.5 ps, cooled it to 1400 K in 9 ps and then to 100 K, and relaxed it. r²SCAN in our DFT code at 500 eV (PAW, Γ point, dipole correction) then relaxed it for up to 12 steps, towards 0.12 eV/Å. Atoms tagged 0 stayed where the potentials put them, and those tagged 2 moved as one body. The undoped stacks' and crystalline oxides' values were calculated beforehand in our DFT code, with the same PAW files. A threshold shift is the vacuum step of a blank, which is the same stack with a layer of HfO₂, less this stack's. The learned potential is poor for open 4f shells, so it melted Y in place of Tb, and only the DFT relaxation tells the two apart. There Tb is trivalent, with its 4f electrons held in the core, so their levels are left out of the gap. In trials with P alone, no chain of bonds joined the silica to the hafnia in 3 of 16 cells. The shift of such a cell is that of two separate faces with the oxide between them, and not of a bonded gate stack.", "check_against_measurements": "This method missed its check: for six elements, differences between mean shifts were 0.32 V off, where 0.25 was allowed and predicting no change gives 0.44. That supports a large change's direction, and not its size. The other quantities are unchecked. No measured shift was compared for P. No measured shift was compared for Tb.", "limits": "There is no silicon channel, gate metal or fixed charge, and the layer was put at the interface by hand. The potentials have no explicit long-range electrostatics. PET-MAD's energies favour large dipoles more than r²SCAN's do, so it probably exaggerates differences between layers. The slab's free faces can set its gap. The melt's height is fixed by an assumed volume for each oxide, which the added thickness mostly repeats.", "note": "This is one small glass. Its step scatters from glass to glass by 0.6 to 1.2 V, depending on the layer, so only the mean of many is a prediction. A state's shares are as our DFT code divides it among the atoms, and another division would give other shares.", "caution": "Some of these results are doubtful; see the notes after them.", "zero_of_the_shifts": "The blank only adds HfO₂ to HfO₂, which should shift nothing, yet its vacuum step lies 0.26 ± 0.05 V from that of the stack with no layer, for an unknown cause. So the zero of these shifts is unsure by about that much, and those from the blank were mostly more negative than the measured ones.", "threshold_shift_of_all_cells_V": {"mean": -0.314, "standard_error": 0.079, "cells": 126, "mean_from_the_stack_with_no_layer": -0.048}, "r2SCAN": {"vacuum_step_hafnia_less_silica_eV": -1.014, "slab_gap_eV": 4.276, "highest_filled_state_shares": {"O": 0.95, "Si": 0.0, "Hf": 0.04, "Tb": 0.0, "P": 0.0}, "lowest_empty_state_shares": {"O": 0.4, "Si": 0.0, "Hf": 0.58, "Tb": 0.01, "P": 0.0}, "threshold_shift_V": -0.909, "largest_force_left_eV_per_angstrom": 0.276, "dopants": {"P": {"effective_coordination_number": 3.93, "oxygen_bond_angstrom": 1.538, "share_of_its_oxygens_on_Si": 0.12, "share_of_its_oxygens_on_Hf": 0.25}, "Tb": {"effective_coordination_number": 5.43, "oxygen_bond_angstrom": 2.273, "share_of_its_oxygens_on_Si": 0.31, "share_of_its_oxygens_on_Hf": 0.54}}, "Si_O_Si_bridges": 43, "oxygens_on_one_Si": 10, "O_O_bonds": 0}, "structure_from_the_learned_potentials": {"cell_angstrom": [10.5, 10.5, 30.0], "elements": "O O O O O Si O Si O O O O Si O Si O Si O Si O O O O Si O Si Si Si O Si O O O Si O Si Si O Si Si O O Si O O Si O Si O O O O O O O Si Si O O O O Si O O O O O O Si O O Si O O O O Hf O Hf Hf Hf Hf O O O O O O O Hf O O O O O O Hf O Hf Hf O O O O O O Hf O O O O Hf O Hf O O O Hf O Hf O O O O Hf O O O O O Hf Hf Hf O O Hf Hf O O Hf O Hf Hf Hf Tb O O Tb Tb P O O Tb Tb O Tb O O O O P O O O O O", "tags": "1110100010101001100111111110100100011111110100100011001110100000010000101121112222212122212111212212111121221121212122222211221222121111121121121111111111111111111111", "positions_angstrom": [[4.025, 1.767, 10.479], [5.691, 10.275, 10.622], [5.851, 5.486, 11.806], [7.817, 4.798, 8.221], [10.436, 3.956, 12.324], [1.522, 1.25, 6.47], [5.402, 3.393, 7.964], [4.64, 0.647, 6.602], [5.629, 2.161, 15.707], [2.52, 8.545, 5.65], [4.102, 4.604, 10.044], [1.077, 5.396, 6.951], [4.53, 0.446, 9.701], [9.558, 6.74, 8.182], [8.636, 4.002, 7.065], [9.568, 0.889, 9.443], [7.003, 8.723, 13.818], [3.071, 0.876, 6.356], [10.462, 2.067, 8.824], [9.084, 6.111, 16.45], [2.015, 8.56, 12.727], [7.584, 6.631, 10.124], [3.974, 0.872, 13.162], [9.93, 5.41, 11.671], [10.094, 1.332, 11.972], [1.246, 8.116, 11.405], [6.91, 1.526, 16.375], [1.106, 8.886, 6.368], [8.49, 5.672, 12.394], [4.436, 5.568, 5.969], [0.708, 10.421, 5.908], [0.687, 2.823, 10.056], [4.964, 9.688, 5.968], [10.241, 6.297, 6.763], [1.336, 2.779, 5.865], [6.934, 0.239, 11.575], [4.423, 4.761, 11.637], [8.271, 9.966, 11.038], [3.663, 1.966, 12.04], [9.726, 0.078, 10.839], [3.158, 5.51, 12.384], [9.623, 5.017, 10.128], [2.011, 4.146, 6.497], [0.306, 9.4, 10.91], [1.316, 8.785, 7.994], [4.153, 4.334, 8.449], [2.069, 2.351, 12.239], [5.995, 3.208, 6.44], [0.04, 7.7, 5.985], [4.352, 5.691, 7.59], [2.247, 7.784, 10.142], [6.97, 10.246, 13.136], [7.597, 3.036, 6.334], [9.241, 5.176, 6.096], [3.158, 10.103, 9.642], [0.613, 2.629, 11.641], [7.187, 6.401, 11.705], [9.753, 3.099, 7.806], [6.902, 7.76, 12.486], [5.626, 4.54, 5.575], [3.855, 8.33, 7.889], [4.02, 8.399, 6.26], [4.667, 7.1, 5.523], [5.421, 1.825, 5.836], [1.115, 1.322, 8.015], [7.131, 1.821, 11.721], [2.792, 3.655, 7.85], [5.012, 0.698, 8.186], [2.661, 8.774, 8.912], [3.067, 4.83, 5.455], [4.486, 3.332, 12.425], [8.626, 5.834, 9.151], [5.887, 8.257, 20.184], [6.606, 0.096, 17.125], [2.18, 1.983, 24.543], [9.226, 3.1, 20.214], [3.838, 4.562, 20.396], [9.483, 8.204, 20.056], [7.43, 8.38, 24.116], [2.178, 5.794, 23.021], [0.43, 8.382, 24.119], [0.43, 3.13, 24.118], [7.43, 6.907, 22.728], [9.111, 0.231, 20.876], [0.429, 9.632, 22.534], [9.378, 0.246, 18.333], [0.43, 1.659, 22.729], [5.681, 7.236, 24.542], [0.43, 4.382, 22.536], [8.487, 4.202, 16.524], [9.178, 9.674, 24.49], [1.658, 6.07, 16.663], [8.093, 1.046, 15.356], [2.096, 5.361, 20.925], [9.179, 1.983, 24.542], [0.152, 5.434, 18.679], [3.93, 8.38, 24.12], [7.429, 1.658, 22.728], [5.506, 9.663, 18.518], [5.679, 5.794, 23.02], [10.286, 3.483, 16.373], [2.685, 2.706, 17.033], [7.84, 3.842, 14.785], [10.184, 8.232, 17.423], [2.179, 7.234, 24.545], [3.754, 5.688, 18.685], [5.679, 0.545, 23.018], [9.18, 7.234, 24.544], [3.776, 2.722, 19.99], [1.277, 3.239, 19.11], [3.928, 4.38, 22.537], [0.335, 9.714, 19.441], [7.429, 9.631, 22.533], [7.518, 4.343, 20.427], [3.928, 9.63, 22.535], [7.508, 8.149, 18.224], [2.177, 9.675, 24.493], [2.179, 0.545, 23.019], [0.43, 6.908, 22.73], [9.18, 0.546, 23.017], [5.68, 1.984, 24.543], [5.679, 4.426, 24.495], [6.768, 0.101, 19.858], [9.152, 5.63, 20.891], [7.43, 3.13, 24.119], [3.93, 1.658, 22.73], [5.65, 8.703, 14.661], [3.929, 6.907, 22.732], [7.427, 4.381, 22.536], [2.177, 4.425, 24.496], [9.209, 6.857, 18.447], [9.18, 5.795, 23.02], [7.728, 9.018, 20.584], [6.671, 2.697, 20.036], [7.658, 2.49, 17.501], [2.695, 7.318, 17.839], [2.595, 1.59, 18.881], [9.179, 4.424, 24.492], [1.746, 8.27, 19.19], [8.224, 1.504, 19.452], [5.68, 9.676, 24.492], [0.298, 4.428, 20.411], [1.333, 4.186, 17.276], [3.93, 3.13, 24.12], [0.107, 7.302, 15.35], [2.162, 8.614, 16.141], [8.367, 8.427, 14.668], [3.653, 2.314, 15.068], [5.839, 6.628, 18.754], [1.516, 10.061, 16.177], [4.058, 0.348, 18.474], [0.178, 9.901, 15.461], [8.241, 2.193, 13.51], [3.605, 9.052, 14.118], [3.568, 6.812, 14.469], [8.603, 9.615, 16.562], [5.709, 5.419, 20.753], [1.409, 0.1, 17.611], [2.968, 4.344, 14.653], [1.588, 0.529, 20.278], [2.72, 5.682, 13.936], [2.534, 0.35, 15.342], [7.623, 5.264, 18.526], [4.572, 8.06, 17.678], [1.22, 5.987, 13.975], [0.288, 6.784, 11.634]]}, "structure_after_r2SCAN": {"cell_angstrom": [10.5, 10.5, 30.0], "elements": "O O O O O Si O Si O O O O Si O Si O Si O Si O O O O Si O Si Si Si O Si O O O Si O Si Si O Si Si O O Si O O Si O Si O O O O O O O Si Si O O O O Si O O O O O O Si O O Si O O O O Hf O Hf Hf Hf Hf O O O O O O O Hf O O O O O O Hf O Hf Hf O O O O O O Hf O O O O Hf O Hf O O O Hf O Hf O O O O Hf O O O O O Hf Hf Hf O O Hf Hf O O Hf O Hf Hf Hf Tb O O Tb Tb P O O Tb Tb O Tb O O O O P O O O O O", "tags": "1110100010101001100111111110100100011111110100100011001110100000010000101121112222212122212111212212111121221121212122222211221222121111121121121111111111111111111111", "positions_angstrom": [[3.974, 1.827, 10.404], [5.798, 10.471, 10.561], [5.887, 5.35, 11.738], [7.817, 4.798, 8.221], [10.495, 4.037, 12.284], [1.522, 1.25, 6.47], [5.402, 3.393, 7.964], [4.64, 0.647, 6.602], [5.404, 2.466, 15.641], [2.52, 8.545, 5.65], [4.055, 4.614, 10.04], [1.077, 5.396, 6.951], [4.548, 0.486, 9.696], [9.558, 6.74, 8.182], [8.636, 4.002, 7.065], [9.525, 0.946, 9.494], [6.878, 8.666, 13.756], [3.071, 0.876, 6.356], [10.462, 2.067, 8.824], [8.772, 6.505, 16.08], [2.0, 8.631, 12.698], [7.597, 6.624, 10.135], [3.954, 0.849, 13.043], [9.963, 5.485, 11.628], [10.154, 1.44, 11.971], [1.224, 8.213, 11.375], [6.788, 1.874, 16.097], [1.106, 8.886, 6.368], [8.5, 5.608, 12.372], [4.436, 5.568, 5.969], [0.708, 10.421, 5.908], [0.732, 2.853, 10.017], [4.964, 9.688, 5.968], [10.241, 6.297, 6.763], [1.336, 2.779, 5.865], [6.897, 0.352, 11.719], [4.399, 4.761, 11.628], [8.296, 10.095, 11.311], [3.655, 1.972, 11.971], [9.72, 0.179, 10.922], [3.181, 5.587, 12.366], [9.641, 5.019, 10.111], [2.011, 4.146, 6.497], [0.317, 9.51, 10.88], [1.316, 8.785, 7.994], [4.153, 4.334, 8.449], [2.091, 2.426, 12.245], [5.995, 3.208, 6.44], [0.04, 7.7, 5.985], [4.352, 5.691, 7.59], [2.228, 7.799, 10.14], [6.469, 10.085, 13.063], [7.597, 3.036, 6.334], [9.241, 5.176, 6.096], [3.212, 10.075, 9.671], [0.66, 2.694, 11.602], [7.169, 6.327, 11.693], [9.753, 3.099, 7.806], [6.764, 7.622, 12.501], [5.626, 4.54, 5.575], [3.855, 8.33, 7.889], [4.02, 8.399, 6.26], [4.667, 7.1, 5.523], [5.421, 1.825, 5.836], [1.115, 1.322, 8.015], [7.161, 1.907, 11.975], [2.792, 3.655, 7.85], [5.012, 0.698, 8.186], [2.661, 8.774, 8.912], [3.067, 4.83, 5.455], [4.423, 3.346, 12.441], [8.626, 5.834, 9.151], [5.513, 8.419, 19.706], [6.534, 0.483, 16.97], [1.779, 2.13, 24.075], [8.812, 3.194, 19.932], [3.457, 4.812, 19.96], [9.168, 8.36, 19.757], [7.029, 8.528, 23.648], [1.777, 5.941, 22.553], [0.028, 8.529, 23.651], [0.029, 3.277, 23.65], [7.029, 7.055, 22.26], [8.755, 0.351, 20.46], [0.028, 9.779, 22.066], [9.195, 0.464, 18.029], [0.029, 1.806, 22.261], [5.28, 7.383, 24.074], [0.029, 4.529, 22.068], [8.316, 4.583, 16.317], [8.776, 9.822, 24.022], [1.281, 6.298, 16.464], [7.868, 1.344, 14.992], [1.656, 5.516, 20.431], [8.778, 2.13, 24.074], [-0.493, 5.308, 18.083], [3.529, 8.528, 23.652], [7.028, 1.805, 22.26], [5.226, 9.93, 18.124], [5.278, 5.941, 22.552], [10.044, 3.783, 15.662], [2.372, 2.82, 16.701], [7.432, 4.203, 14.691], [9.991, 8.467, 17.178], [1.778, 7.381, 24.077], [3.413, 5.945, 18.263], [5.277, 0.692, 22.55], [8.778, 7.381, 24.076], [3.445, 2.978, 19.595], [0.891, 3.363, 18.634], [3.526, 4.527, 22.069], [0.027, 9.906, 19.257], [7.028, 9.778, 22.064], [7.122, 4.506, 19.963], [3.526, 9.778, 22.067], [7.269, 8.404, 17.911], [1.776, 9.823, 24.025], [1.778, 0.692, 22.551], [0.029, 7.056, 22.261], [8.778, 0.693, 22.549], [5.278, 2.132, 24.075], [5.278, 4.573, 24.027], [6.376, 0.284, 19.605], [8.794, 5.795, 20.386], [7.028, 3.277, 23.651], [3.528, 1.805, 22.262], [5.697, 8.566, 14.824], [3.528, 7.054, 22.264], [7.026, 4.528, 22.067], [1.775, 4.572, 24.027], [8.929, 7.089, 18.124], [8.779, 5.942, 22.552], [7.354, 9.127, 20.165], [6.283, 2.905, 19.434], [7.663, 2.768, 17.178], [2.329, 7.584, 17.584], [2.288, 1.784, 18.559], [8.778, 4.571, 24.024], [1.446, 8.442, 19.042], [7.839, 1.64, 19.048], [5.279, 9.823, 24.024], [-0.116, 4.502, 19.94], [1.038, 4.331, 16.774], [3.528, 3.277, 23.652], [-0.111, 7.588, 15.025], [1.873, 8.786, 15.837], [8.38, 8.62, 14.356], [3.49, 2.472, 14.855], [5.484, 6.838, 18.208], [1.317, 10.267, 15.91], [3.825, 0.648, 18.079], [-0.009, 10.214, 15.176], [8.436, 2.814, 13.46], [3.63, 9.162, 14.103], [3.459, 6.92, 14.454], [8.419, 9.887, 16.255], [5.347, 5.617, 20.288], [1.212, 0.237, 17.358], [2.68, 4.522, 14.654], [1.342, 0.733, 20.041], [2.596, 5.836, 13.86], [2.424, 0.485, 15.132], [7.276, 5.501, 18.1], [4.179, 8.387, 17.293], [1.119, 6.18, 13.747], [0.176, 6.93, 11.534]]}, "notes_on_the_results": {"known_limit": "Where our DFT code holds a lanthanide's 4f shell in the core, it uses pslibrary's PAW files with an added f projector. That projector was set by agreement with VASP, so a repeat in VASP isn't wholly independent. "}, "run_times": ["melt and quench of 2 cells with the learned potential PET-MAD, 64 runs (166 atoms): 2,420 to 5,360 s each on 4 vCPUs (AMD EPYC, Intel Xeon).", "r²SCAN relaxation in our DFT code, 128 runs (166 atoms): 146 to 1,028 s each on 16 vCPUs (AMD EPYC, Intel Xeon).", "HSE06 single point in our DFT code, 4 runs (166 atoms): 544 to 955 s each on 16 vCPUs (AMD EPYC, Intel Xeon)."]}